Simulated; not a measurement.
{"formula": "C21H21NO", "space_group": "P1", "property": "orbital make-up of the electronic states", "method": {"name": "r²SCAN+rVV10, with Löwdin's projections of the states", "program": "our DFT code", "known_error": "In our tests on 61 crystals, our DFT code and VASP agreed within 0.05 eV on a centre and 1 point on a share nine times in ten, but another choice of orbitals often changes a share by 10 to 60% of itself, and typically moves a centre by 0.1 eV, or by 0.3 for an early metal's d and 0.7 for a metal's p."}, "notes": ["Our DFT code projects the states on free atoms' orbitals, made orthogonal by Löwdin's method, and our own script averages over energy, so counts and shares are approximate.", "A shell's centre is the mean energy of the middle 80% of its filled states, over all its element's atoms, and its marks are the means around their 10% and 90% points. Its count includes its share of the bonds, so a formally empty shell has one too.", "Energies are from the valence-band top, and states are counted down to −12 eV. A shell may have gaps between its marks, so its centre is a mean and needn't be a level. Weight in a distant band can pull a mark far out, and the centre too.", "The shares of the highest filled and the lowest empty state are means over any states that are degenerate with them. Those within 0.3 eV can differ, since a flatter band nearby can outweigh that state.", "The rest of the states lies in shells that aren't named, such as most elements' outer s, or in no orbital, as between the atoms.", "The remaining notes are on the crystal's structure and ground state.", "In a crystal of molecules, the gap in r²SCAN+rVV10 was typically 35 to 45% narrower than by G₀W₀ in our tests."], "caution": "Some of these results are doubtful; see the notes after them.", "structure": {"cell": {"a": 5.475, "b": 7.866, "c": 9.443, "alpha": 82.49, "beta": 76.65, "gamma": 80.11}, "sites": [["C", "1a", 0, 0, 0], ["C", "1a", 0.0979, 0.46, 0.7825], ["C", "1a", 0.1636, 0.0988, 0.3084], ["C", "1a", 0.1549, 0.4185, 0.3084], ["C", "1a", 0.2035, 0.6699, 0.1122], ["C", "1a", 0.2617, 0.9397, 0.4026], ["C", "1a", 0.2556, 0.9359, 0.952], ["C", "1a", 0.3111, 0.4956, 0.1685], ["C", "1a", 0.3554, 0.7736, 0.008], ["C", "1a", 0.4157, 0.1961, 0.4438], ["C", "1a", 0.4459, 0.0028, 0.4783], ["C", "1a", 0.5305, 0.4086, 0.1017], ["C", "1a", 0.5352, 0.3107, 0.4927], ["C", "1a", 0.6942, 0.259, 0.596], ["C", "1a", 0.7041, 0.5741, 0.6358], ["C", "1a", 0.7964, 0.3968, 0.6515], ["C", "1a", 0.8087, 0.6927, 0.692], ["C", "1a", 0.8484, 0.901, 0.1055], ["C", "1a", 0.9948, 0.3424, 0.7248], ["C", "1a", 0.948, 0.7382, 0.1613], ["C", "1a", 1.0052, 0.6359, 0.7657], ["H", "1a", 0.0849, 0.7292, 0.8097], ["H", "1a", 0.1043, 0.8946, 0.4838], ["H", "1a", 0.1331, 0.5016, 0.3965], ["H", "1a", 0.2409, 0.0922, 0.1912], ["H", "1a", 0.2524, 0.4155, 0.8388], ["H", "1a", 0.4033, -0.0286, 0.5967], ["H", "1a", 0.3542, 0.8335, 0.3363], ["H", "1a", 0.3795, 0.0124, 0.8714], ["H", "1a", 0.4974, 0.4467, 0.4554], ["H", "1a", 0.555, 0.7272, 0.9709], ["H", "1a", 0.6034, 0.2821, 0.1484], ["H", "1a", 0.6441, 0.9466, 0.4412], ["H", "1a", 0.5465, 0.6205, 0.5825], ["H", "1a", 0.6422, 0.4591, -0.0005], ["H", "1a", 0.6495, 0.9498, 0.1436], ["H", "1a", 0.7385, 0.83, 0.6796], ["H", "1a", 0.8223, 0.6639, 0.242], ["H", "1a", 0.9568, 0.122, 0.325], ["H", "1a", 1.0671, 0.2053, 0.7332], ["H", "1a", 0.9199, 0.1261, 0.9566], ["H", "1a", 0.9628, 0.4167, 0.2938], ["O", "1a", 0.7545, 0.1054, 0.6427], ["N", "1a", 0.2481, 0.2432, 0.3573]], "relaxed_in": "r²SCAN+rVV10", "starting_structure": "a measured one from the Crystallography Open Database"}, "values": {"filled_shells": {"C 2p": {"electrons_per_atom": 2.9, "centre_eV": -5.09, "lower_mark_eV": -9.5, "upper_mark_eV": -1.5}, "H 1s": {"electrons_per_atom": 0.7, "centre_eV": -5.91, "lower_mark_eV": -9.9, "upper_mark_eV": -3.1}, "O 2p": {"electrons_per_atom": 4.7, "centre_eV": -2.85, "lower_mark_eV": -6.4, "upper_mark_eV": -0.4}, "N 2p": {"electrons_per_atom": 3.1, "centre_eV": -5.43, "lower_mark_eV": -10.2, "upper_mark_eV": -0.3}}, "shares_within_0.3_eV_of_the_valence_band_top_percent": {"C 2p": 55, "N 2p": 24, "O 2p": 15, "H 1s": 5, "the rest": 2}, "shares_within_0.3_eV_of_the_conduction_band_bottom_percent": {"C 2p": 79, "O 2p": 8, "N 2p": 5, "H 1s": 3, "the rest": 5}, "shares_of_the_highest_filled_state_percent": {"C 2p": 53, "N 2p": 23, "O 2p": 18, "H 1s": 5, "the rest": 2}, "shares_of_the_lowest_empty_state_percent": {"C 2p": 77, "O 2p": 11, "N 2p": 5, "H 1s": 3, "the rest": 5}}, "ground_state": {"method": "r²SCAN+rVV10", "program": "our DFT code", "energy_above_hull_meV_per_atom": 168, "magnetic_order": "none"}, "notes_on_the_results": {"notes": ["What a shell has below the lowest energy that is counted, as in the 2s bands of N, O and F, is left out, so its count can be short. That limit may run through a band here, so the marks and centres of N 2p may depend on it.", "The remaining notes are on the crystal's structure and ground state.", "The crystal's relaxation moved far from the starting structure.", "Its volume ends 9% smaller than in the measured structure from which it began. The calculation leaves out thermal and zero-point expansion."]}, "run_times": {"this_property": ["Our DFT code, r²SCAN+rVV10 single point with density of states (44 atoms, 60 k-points, 528-point k-mesh for the density of states): 2.6 min on 16 vCPUs (AMD EPYC)."]}}